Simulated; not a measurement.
{"formula": "HgNpSnBr6", "space_group": "P312", "property": "magnetic ground state among collinear orders", "method": {"name": "r²SCAN+rVV10", "program": "dft", "known_error": "On compounds of Ce, Yb and the actinides in our tests, it told rightly whether a magnet has a net moment or is an antiferromagnet in 29 of 41, and gave moments to 30 of 43 that have no magnetic order."}, "notes": ["The moments are spins alone, and a site's is that within a sphere whose radius is about 0.4 of its atom's shortest bond.", "The values with spin–orbit coupling rest on a further run, with no atom moved and the spins started along c. All the others leave it out. A small change in an actinide's spin doesn't show that the coupling matters little.", "A partly filled 5f shell has several states in r²SCAN, and a calculation can end in one that is up to 0.1 eV per atom above the lowest, with another gap and another ranking of the magnetic orders.", "The moments on neptunium are the spins alone, without the orbital moment, which opposes the spin and is usually as large or larger. The real moments on neptunium, and their order, may be quite different, or they may vanish.", "r²SCAN puts the filled 5f levels of neptunium too high and the empty ones too low, so the real gap may be much wider than r²SCAN's, as it was by 1.5 to 2 eV in our tests of three dioxides."], "caution": "Some of these results are doubtful; see the notes after them.", "structure": {"cell": {"a": 7.531, "c": 7.118}, "sites": [["Hg", "1a", 0, 0, 0], ["Np", "1d", "1/3", "2/3", 0.5], ["Sn", "1f", "2/3", "1/3", 0.5], ["Br", "6l", 0.0182, 0.3822, 0.274]], "relaxed_in": "r²SCAN+rVV10", "starting_structure": "a calculated one from the Alexandria database"}, "values": {"magnetic_order": "ferromagnetic", "kind_of_order_is_decided_in_this_method": false, "net_moment_μB_per_formula_unit": 3.0, "magnetisation_T": 0.1, "site_moments_μB": {"Hg": -0.04, "Np": 3.04, "Br": -0.03}, "with_spin_orbit": {"sizes_of_spin_moments_μB": {"Np": 2.88}, "net_spin_moment_μB_per_formula_unit": 2.88}, "without_it_on_the_same_k_points": {"sizes_of_spin_moments_μB": {"Np": 3.04}, "net_spin_moment_μB_per_formula_unit": 3.0}}, "ground_state": {"method": "r²SCAN+rVV10", "program": "dft", "energy_above_hull_meV_per_atom": 152}, "notes_on_the_results": {"notes": ["By their coarse meshes of k-points, the list's energies can be several meV off.", "The crystal's relaxation moved far from the starting structure.", "The crystal's strongest bonds, judged by their lengths, formed layers before its relaxation, and now form a three-dimensional network.", "The magnetic order is undecided, since the lowest states are too close to rank with confidence. One of them has opposed spins and no net moment, and the values are for another.", "This is the lowest state found from nine collinear starts. The list's distances and energies, per Np, are from rougher runs with fewer k-points, on the structure relaxed from parallel spins. With the full k-points, and relaxed only where that promised a gain, the best other state lies 0.4 meV per Np higher. The gap depends on the order: in r²SCAN+rVV10 and on the same k-points, another state, with opposed spins and no net moment, has a gap that is 0.10 eV wider. The list leaves out further states, from +128 up."]}}